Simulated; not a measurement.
{"formula": "Li2Tl2NpS4", "space_group": "C2/m", "property": "magnetic ordering temperature, exchange couplings and magnons", "method": {"name": "r²SCAN fit to collinear orders' energies, with a classical Monte Carlo", "program": "The DFT code and UppASD 6.0.2", "known_error": "Our tests had too few crystals with such spins to give its error."}, "notes": ["These values belong to the calculated collinear order, which may well not be the real one, and another order would have others.", "The couplings are from the energies of collinear orders, with the relaxed crystal held. 14 runs were made, in cells of up to 36 atoms. The k-meshes have 12 to 36 points.", "The Curie–Weiss temperature is much rougher than an ordering temperature, and can have the wrong sign where couplings compete.", "With the same couplings, quantum spins S would have mean-field and Curie–Weiss temperatures (S + 1)/S times as large as these classical ones.", "The remaining notes are on the crystal's structure and ground state.", "A partly filled 5f shell has several states in r²SCAN, and a calculation can end in one that is up to 0.1 eV per atom above the lowest, with another gap and another ranking of the magnetic orders.", "The ground state's moments on neptunium are the spins alone, without the orbital moments that spin–orbit coupling brings. The real moments on neptunium, and their order, may be quite different, or they may vanish.", "r²SCAN puts the filled 5f levels of neptunium too high and the empty ones too low, so the real gap may be much wider than r²SCAN's.", "With spin–orbit coupling a gap in r²SCAN is usually too narrow, so it needn't be nearer the real one than the gap without.", "r²SCAN can choose the wrong magnetic order, or give one to a crystal that really has none."], "caution": "Some of these results are doubtful; see the notes after them.", "values": {"curie_temperature_K": null}, "structure": {"cell": {"a": 14.776, "b": 4.085, "c": 7.46, "beta": 110.68}, "sites": [["Li", "4i", 0.3167, 0, 0.0118], ["Tl", "4i", 0.1401, 0, 0.5605], ["Np", "2a", 0, 0, 0], ["S", "4i", 0.1953, 0, 0.1689], ["S", "4i", 0.4829, 0, 0.2275]], "relaxed_in": "r²SCAN", "starting_structure": "a calculated one from the Alexandria database"}, "ground_state": {"method": "r²SCAN", "program": "dft", "energy_above_hull_meV_per_atom": 24, "magnetic_order": "ferromagnetic", "kind_of_order_is_decided_in_this_method": false}, "notes_on_the_results": {"notes": ["Because of the f moments of Np, none of the figures below is given as a value.", "They are fitted to E = −Σ J e·e over pairs of unit vectors, so a positive J favours parallel spins. There are 4 couplings, out to 8.2 Å, which take in those of longer bonds. Of the couplings, 2 are too small to tell from none, and taken as none. The fit misses the energies by 0.21 meV per spin, where those energies span 7.3 meV per spin. So large a misfit could hide weak couplings that matter, so the results are rough. The spins are Np 3.0 μB, by the orders' net moments. Spin–orbit coupling is left out, and the functional describes the f moments of Np badly, so what follows may be far from the truth.", "The chief couplings in meV, each with the first atom's number of such neighbours: Np–Np +3.22 (2 at 4.08 Å), +0.24 (4 at 7.67 Å).", "All of one atom's couplings add up to: Np +7.39 meV.", "In the model this order is stable against every small turn, so no spiral, canting or other order lies lower.", "In a classical Monte Carlo (UppASD) it orders at 8.8 K, against 29 K in mean field. In one direction its order has next to no stiffness, since its layers or chains are hardly coupled or since couplings cancel, and a lone layer or chain of such spins never quite orders. So the Monte Carlo's figure is only an estimate: the temperature at which the order spreads across the finite sample that was simulated, or across one of its layers. Whether and where the real crystal orders would depend on its anisotropy and on quantum fluctuations, which are left out. The Curie–Weiss temperature is +29 K for these classical spins.", "Magnons, by UppASD's linear spin-wave theory without anisotropy: their band is 9.2 meV wide, and some spins twist almost freely, at least in one direction, so no stiffness is given for the long waves.", "The remaining notes are on the crystal's structure and ground state.", "The magnetic order is undecided, since the lowest states are too close to rank with confidence.", "The gap depends on the order: in r²SCAN and on the same k-points, another state, with opposed spins and no net moment, has a gap that is 0.07 eV wider."]}, "run_times": {"this_property": ["r²SCAN single point, 12 runs (spin-polarised): from 31 s (18 atoms, 3×3×3 k-mesh) to 8.1 min (36 atoms, 12 k-points) on 16 vCPUs (Intel Xeon), summing to 26 min.", "r²SCAN single point, 2 runs (18 atoms, 24 k-points, spin-polarised): 98 s to 5.0 min each on 4 vCPUs (Intel Xeon).", "UppASD, classical Heisenberg Monte Carlo temperature scan with the model's ground state and spin waves (1 spin and 3 couplings per cell, supercells of some thousands of spins): 28 s on 16 vCPUs (AMD EPYC).", "Together these used 7.6 vCPU-hours."]}}